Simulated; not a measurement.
{"formula": "CaScCu2Si2", "space_group": "P-3m1", "property": "plasma frequency and Fermi velocity", "method": {"name": "r²SCAN", "program": "The DFT code and BoltzTraP2 26.3.1", "known_error": "In our tests on 28 metals, its plasma frequencies missed the measured ones by 13% in the median and were mostly too high, most of all in the magnets Fe and FeSn, at 1.7 and 2.6 times the measured."}, "notes": ["BoltzTraP2 interpolated the bands from 231 irreducible k-points. The sums over the Fermi surface are at 300 K, without spin–orbit coupling. The plasma frequency is Drude's, unscreened. All electrons are taken to have one mean free path λ, which isn't calculated. Correlations that make electrons heavier are left out."], "values": {"plasma_frequency_eV": 3.61, "rms_fermi_velocity_1e5_m_per_s": 4.23, "resistivity_times_mean_free_path_1e-16_ohm_m2": 18.8, "lowest_plasma_frequency_eV": 3.02, "highest_plasma_frequency_eV": 3.87, "resistivity_times_mean_free_path_along_best_axis_1e-16_ohm_m2": 17.5, "resistivity_times_mean_free_path_along_worst_axis_1e-16_ohm_m2": 22.1}, "structure": {"cell": {"a": 4.146, "c": 7.088}, "sites": [["Ca", "1a", 0, 0, 0], ["Sc", "1b", 0, 0, 0.5], ["Cu", "2d", "1/3", "2/3", 0.3047], ["Si", "2d", "1/3", "2/3", 0.7095]], "relaxed_in": "r²SCAN", "starting_structure": "a calculated one from the Alexandria database"}, "ground_state": {"method": "r²SCAN", "program": "dft", "energy_above_hull_meV_per_atom": 0, "magnetic_order": "none"}, "notes_on_the_results": {"notes": ["The plasma frequency is 3.87 eV in the ab plane and 3.02 along c, with a root mean square of 3.61. On their own k-mesh, these sums have 0.49 states per eV and atom at the Fermi level.", "The resistivity times λ is 17.5 × 10⁻¹⁶ Ω m² in the ab plane and 22.1 along c, with a harmonic mean of 18.8."]}, "run_times": {"this_property": ["r²SCAN single point with band energies, 2 runs (6 atoms, 450 k-points): 12 s (bands at 94 k-points) and 14 s (bands at 231 k-points) on 4 vCPUs (AMD EPYC).", "r²SCAN single point with band energies (6 atoms, 450 k-points, bands at 320 k-points): 10 s on 16 vCPUs (AMD EPYC).", "BoltzTraP2, band interpolation and Boltzmann transport, 2 runs (6 atoms, 4 bands): 9 s (94 irreducible k-points) and 10 s (231 irreducible k-points) on 4 vCPUs (AMD EPYC).", "Together these used 5.7 vCPU-minutes."]}}